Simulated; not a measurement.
{"formula": "Ca2Rh2Sn", "space_group": "C2/c", "property": "electric field gradients and quadrupole couplings", "method": {"name": "r²SCAN", "program": "dft", "known_error": "In our tests on 74 crystals, 83 quadrupole couplings of various elements lay typically 10% from the measured ones, and within 25% four times in five, though small ones can be far off."}, "notes": ["The gradients are for atoms at rest. Vzz is the tensor's principal value of largest size. A coupling is the size of eQVzz/h, for the isotope's tabulated quadrupole moment Q (Stone, IAEA, INDC(NDS)-0833, 2021).", "Spin–orbit coupling is left out, which can move the gradients at and beside Sn. In our tests it moved some heavy elements' by next to nothing, and Bi's in Bi₂Se₃ by over half."], "caution": "Some of these results are doubtful; see the notes after them.", "structure": {"cell": {"a": 10.081, "b": 5.732, "c": 7.913, "beta": 104.3}, "sites": [["Ca", "8f", 0.1459, 0.142, 0.1453], ["Rh", "8f", 0.1394, 0.3505, 0.5086], ["Sn", "4e", 0, 0.6166, 0.25]], "relaxed_in": "r²SCAN", "starting_structure": "a calculated one from the Open Quantum Materials Database"}, "values": {"sites": {"Ca": {"Vzz_1e21_V_per_m2": 3.01, "asymmetry": 0.83, "Vzz_axis": "at 77° to its shortest bond (to Rh)", "isotope": "43Ca", "quadrupole_coupling_size_MHz": 2.97, "highest_NQR_line_MHz": 0.589}, "Rh": {"Vzz_1e21_V_per_m2": -4.69, "asymmetry": 0.16}, "Sn": {"Vzz_1e21_V_per_m2": -13.2, "asymmetry": 0.22}}}, "ground_state": {"method": "r²SCAN", "program": "dft", "energy_above_hull_meV_per_atom": 3, "magnetic_order": "none"}, "notes_on_the_results": {"notes": ["At Rh and Sn, a coarser mesh of k-points may change the gradient by up to a quarter, or by 0.04 × 10²¹ V/m² where it is small.", "Where the asymmetry is near 1, Vzz's sign and axis say little."]}, "run_times": {"this_property": ["r²SCAN single point with electric field gradients, 2 runs (10 atoms): 18 s (810 k-points) and 34 s (1,764 k-points) on 16 vCPUs (AMD EPYC)."]}}